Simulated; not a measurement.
{"formula": "HfGeO4", "space_group": "I4_1/amd", "property": "elastic stiffness", "method": {"name": "r²SCAN, from the stresses under strains of about 1% with the atoms relaxed, at 0 K", "program": "dft", "known_error": "In our tests of r²SCAN on semiconductors and insulators without moments, the bulk modulus was typically 6% from the measured one (167 crystals), and the shear modulus 4%, mostly too high (57)."}, "notes": ["The constants are the independent ones, in Voigt's notation, with x along a and y in the plane of a and b.", "The first three moduli are a polycrystal's, as Hill's means of Reuss's and Voigt's bounds, and they give the sound speeds and the Debye temperature. The hydrostatic bulk modulus is a single crystal's, in the limit of zero pressure. The minimum conductivity is Cahill's estimate of what vibrations alone would carry in the same solid fully disordered, at high temperature, and isn't the crystal's.", "An elastically stable crystal can still have unstable vibrations.", "The values leave out spin–orbit coupling.", "The remaining notes are on the crystal's structure and ground state.", "The gap in r²SCAN is typically 20 to 30% too narrow, by our tests."], "caution": "The crystal's structure or ground state is in some doubt; see the notes after the results.", "values": {"bulk_modulus_GPa": 222, "shear_modulus_GPa": 95.5, "young_modulus_GPa": 251, "poisson_ratio": 0.31, "elastically_stable": true, "elastic_constants_GPa": {"C11": 394, "C12": 84.1, "C13": 149, "C33": 466, "C44": 95.7, "C66": 42.8}, "density_g_per_cm3": 7.52, "hydrostatic_bulk_modulus_GPa": 219, "bulk_modulus_bounds_GPa": [219, 224], "shear_modulus_bounds_GPa": [85.9, 105], "universal_anisotropy_index": 1.1, "bulk_over_shear_modulus": 2.32, "young_moduli_along_x_y_z_GPa": [343, 343, 374], "linear_compressibilities_along_x_y_z_per_TPa": [1.78, 1.78, 1.01], "longitudinal_sound_speed_km_per_s": 6.81, "transverse_sound_speed_km_per_s": 3.56, "mean_sound_speed_km_per_s": 3.99, "debye_temperature_K": 524, "minimum_lattice_thermal_conductivity_W_per_m_K": 1.5}, "measured": ["Measured on HfGeO4 (I41/a): bulk modulus 242 GPa.", "Measured on HfGeO4 (I41/a): bulk modulus 242 GPa (high-pressure angle-dispersive powder X-ray diffraction)."], "structure": {"origin_choice": 2, "cell": {"a": 6.671, "c": 6.258}, "sites": [["Hf", "4a", 0, 0.75, 0.125], ["Ge", "4b", 0, 0.25, 0.375], ["O", "16h", 0, 0.0624, 0.1814]], "relaxed_in": "r²SCAN", "starting_structure": "a calculated one from the Open Quantum Materials Database"}, "ground_state": {"method": "r²SCAN", "program": "dft", "energy_above_hull_meV_per_atom": 20, "magnetic_order": "none"}, "notes_on_the_results": {"notes": ["The remaining notes are on the crystal's structure and ground state.", "The crystal lies 20 meV per atom above another structure of this formula, a measured one (COD 1001684) in space group I4_1/a."]}, "run_times": {"this_property": ["r²SCAN relaxation in a fixed cell for the elastic constants, 2 runs (12 atoms, 5×5×5 k-mesh, 6 steps): 11 to 12 s each on 16 vCPUs (AMD EPYC).", "r²SCAN relaxation in a fixed cell for the elastic constants, 3 runs (12 atoms, 5×5×5 k-mesh): from 7 s (1 step) to 12 s (3 steps) on 4 vCPUs (AMD EPYC), summing to 31 s.", "Together these used 8.2 vCPU-minutes."]}}